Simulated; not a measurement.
{"material": "amorphous SiO₂/largely crystalline HfO₂ with an oxide layer of 75% Nb and 25% Sr", "family": "dipole layers between amorphous silica and largely crystalline hafnia", "design": {"dopant": "Sr", "codopant": "Nb", "share": 75}, "added_cations_1e14_per_cm2": {"Nb": 5.44, "Sr": 1.81}, "method": "Learned potentials made this structure. NEP89 quenched the two films, and PET-MAD relaxed them, and then, with every mass set to 25 u, melted the middle of the stack at 5000 K, held it at 3200 K for 4.5 ps, cooled it to 1400 K in 9 ps and then to 100 K, and relaxed it. r²SCAN at 500 eV (PAW, Γ point, dipole correction) then relaxed it for up to 12 steps, towards 0.12 eV/Å. Atoms tagged 0 stayed where the potentials put them, and those tagged 2 moved as one body. The undoped stacks' and crystalline oxides' values were calculated beforehand in the DFT code, with the same PAW files. A threshold shift is the vacuum step of a blank, which is the same stack with a layer of HfO₂, less this stack's.", "check_against_measurements": "This method missed its check: for six elements, differences between mean shifts were 0.32 V off, where 0.25 was allowed and predicting no change gives 0.44. That supports a large change's direction, and not its size. The other quantities are unchecked. No measured shift was compared for Nb. Measured with Sr alone, in other stacks: the most negative of five caps of unknown dose (Kirsch et al., Applied Physics Letters, 2008), whose shifts were 0.25 to 0.6 V in size (Sivasubramani et al., VLSI Symposium 2007).", "limits": "There is no silicon channel, gate metal or fixed charge, and the layer was put at the interface by hand. The potentials have no explicit long-range electrostatics. PET-MAD's energies favour large dipoles more than r²SCAN's do, so it probably exaggerates differences between layers. The slab's free faces can set its gap. The melt's height is fixed by an assumed volume for each oxide, which the added thickness mostly repeats.", "note": "This is one small glass. Its step scatters from glass to glass by 0.6 to 1.2 V, depending on the layer, so only the mean of many is a prediction. A state's shares are as the DFT code divides it among the atoms, and another division would give other shares.", "zero_of_the_shifts": "The blank only adds HfO₂ to HfO₂, which should shift nothing, yet its vacuum step lies 0.26 ± 0.05 V from that of the stack with no layer, for an unknown cause. So the zero of these shifts is unsure by about that much, and those from the blank were mostly more negative than the measured ones.", "threshold_shift_of_all_cells_V": {"mean": -0.516, "standard_error": 0.071, "cells": 128, "mean_from_the_stack_with_no_layer": -0.252}, "r2SCAN": {"vacuum_step_hafnia_less_silica_eV": 0.483, "slab_gap_eV": 2.33, "highest_filled_state_shares": {"Si": 0.0, "O": 0.95, "Hf": 0.05, "Nb": 0.0, "Sr": 0.0}, "lowest_empty_state_shares": {"Si": 0.01, "O": 0.34, "Hf": 0.01, "Nb": 0.64, "Sr": 0.0}, "threshold_shift_V": -2.324, "largest_force_left_eV_per_angstrom": 0.092, "dopants": {"Nb": {"effective_coordination_number": 4.67, "oxygen_bond_angstrom": 1.92, "share_of_its_oxygens_on_Si": 0.3, "share_of_its_oxygens_on_Hf": 0.35}, "Sr": {"effective_coordination_number": 4.81, "oxygen_bond_angstrom": 2.566, "share_of_its_oxygens_on_Si": 0.46, "share_of_its_oxygens_on_Hf": 0.23}}, "Si_O_Si_bridges": 44, "oxygens_on_one_Si": 8, "O_O_bonds": 0}, "structure_from_the_learned_potentials": {"cell_angstrom": [10.5, 10.5, 30.0], "elements": "Si O O O O Si Si O O O Si O Si O O Si Si O Si Si O O O O O O O Si O O Si O O O O O O O Si O Si Si O O Si O Si O O O O Si O O O O Si O O O Si O O Si O O Si O O Si Si Si O O O O Hf O O Hf Hf O O O O O Hf O O O O O Hf O O O Hf O O O O O O Hf O O Hf Hf Hf O O O O O Hf O O Hf Hf Hf O O Hf O O Hf O O O O Hf Hf O O Hf O Hf O Hf Hf O Hf Hf O O O O O Nb O O O O O O Nb Nb O O Nb Nb O O O Sr Nb Sr O O", "tags": "1111101001001000110101010100110100111100100110101001001000011110010110111121112112111211121211222122111121221212211111122222212121221122221222221111111111111111111111111", "positions_angstrom": [[8.461, 0.028, 12.103], [3.384, 2.184, 15.809], [4.608, 9.256, 12.532], [3.216, 5.907, 12.541], [7.968, 1.031, 13.246], [1.683, 9.349, 6.076], [9.168, 6.65, 9.896], [3.358, 4.165, 8.672], [4.925, 0.256, 5.834], [5.513, 4.76, 11.553], [9.61, 0.079, 6.261], [5.833, 0.377, 8.301], [0.724, 3.918, 11.156], [0.012, 7.313, 8.953], [5.95, 8.423, 5.504], [5.747, 9.278, 8.57], [8.568, 2.399, 10.156], [8.543, 5.579, 18.65], [7.364, 8.308, 6.348], [7.207, 4.614, 11.656], [2.105, 6.207, 7.92], [0.743, 7.314, 12.967], [8.967, 1.576, 6.082], [9.779, 9.676, 12.597], [4.511, 8.769, 7.625], [9.422, 7.784, 11.011], [7.072, 8.589, 7.932], [4.584, 9.181, 6.031], [8.792, 0.91, 10.777], [3.001, 0.773, 12.29], [1.116, 0.447, 8.381], [0.806, 4.713, 12.589], [8.209, 4.13, 6.773], [3.106, 8.949, 5.353], [8.56, 7.562, 13.501], [5.668, 7.163, 11.865], [8.326, 5.629, 10.995], [7.226, 9.466, 11.847], [8.014, 2.541, 7.005], [8.266, 6.064, 8.673], [7.949, 7.899, 14.992], [0.682, 6.831, 7.548], [0.907, 7.991, 6.47], [1.419, 0.196, 10.017], [5.811, 8.75, 11.61], [1.533, 2.036, 8.366], [2.324, 1.241, 10.903], [8.243, 2.182, 8.576], [1.404, 4.994, 10.148], [2.145, 10.183, 7.388], [6.48, 2.259, 6.597], [3.905, 10.424, 13.344], [10.131, 0.107, 7.818], [10.202, 5.732, 6.892], [7.513, 4.588, 13.241], [7.892, 6.78, 6.179], [8.597, 5.654, 7.123], [3.987, 2.076, 7.406], [8.492, 9.428, 5.941], [1.58, 2.579, 11.488], [1.666, 5.977, 13.256], [3.79, 6.31, 10.089], [9.876, 3.36, 10.47], [5.31, 1.259, 7.038], [0.48, 10.253, 5.382], [3.52, 1.842, 9.986], [3.064, 2.584, 8.604], [5.42, 8.967, 10.075], [7.365, 3.167, 10.914], [2.675, 5.5, 9.239], [4.525, 6.063, 11.53], [9.792, 8.033, 12.572], [0.154, 8.085, 20.944], [0.0, 2.62, 20.332], [1.938, 9.332, 22.833], [7.138, 0.184, 20.966], [3.628, 9.51, 19.366], [7.042, 2.748, 20.696], [8.936, 9.332, 22.832], [0.252, 9.501, 19.49], [1.91, 6.906, 20.545], [3.688, 9.006, 24.646], [1.557, 7.796, 16.4], [0.086, 0.244, 21.052], [8.899, 10.41, 19.024], [1.934, 1.359, 22.632], [9.077, 6.666, 20.51], [0.239, 5.555, 20.911], [3.701, 8.007, 20.855], [5.437, 4.08, 22.832], [7.285, 5.404, 20.923], [8.938, 4.084, 22.835], [5.908, 6.749, 17.281], [9.312, 7.755, 15.87], [3.687, 1.313, 24.586], [0.186, 6.565, 24.596], [3.689, 10.445, 23.115], [6.828, 6.763, 15.325], [7.187, 6.564, 24.591], [1.938, 4.084, 22.83], [5.204, 8.113, 18.863], [5.45, 0.158, 19.043], [1.852, 0.344, 19.213], [7.136, 4.083, 19.149], [0.19, 3.754, 24.645], [7.291, 7.941, 20.476], [5.437, 7.859, 24.222], [0.186, 10.447, 23.116], [5.386, 1.544, 20.536], [7.186, 3.754, 24.647], [3.745, 0.218, 21.006], [0.186, 9.007, 24.645], [8.935, 1.36, 22.635], [3.664, 5.471, 20.974], [3.64, 4.224, 19.303], [5.481, 5.578, 19.006], [7.866, 2.512, 15.251], [8.812, 1.56, 20.412], [5.418, 6.891, 20.572], [8.936, 7.86, 24.222], [8.938, 6.611, 22.638], [3.688, 6.564, 24.594], [5.436, 2.608, 24.221], [5.435, 1.359, 22.635], [0.187, 1.314, 24.588], [1.818, 1.825, 20.528], [7.185, 9.005, 24.646], [2.543, 5.978, 18.722], [5.435, 6.607, 22.638], [8.913, 5.034, 15.908], [8.937, 2.608, 24.221], [1.936, 7.861, 24.225], [1.919, 8.383, 19.1], [5.399, 3.671, 14.905], [0.188, 5.199, 23.122], [5.438, 9.33, 22.829], [3.688, 5.197, 23.12], [7.188, 1.312, 24.592], [7.063, 9.406, 19.128], [7.188, 5.196, 23.12], [1.936, 6.611, 22.641], [1.937, 2.608, 24.217], [7.188, 10.446, 23.118], [3.687, 3.754, 24.645], [6.515, 4.608, 16.96], [5.132, 0.878, 13.857], [8.46, 2.702, 18.629], [4.109, 7.047, 16.464], [9.595, 6.475, 17.259], [3.512, 9.848, 17.293], [7.331, 8.094, 17.563], [3.738, 2.776, 20.777], [0.598, 5.41, 17.182], [5.252, 2.95, 18.647], [7.344, 9.478, 15.013], [2.516, 6.11, 16.775], [6.826, 0.803, 14.827], [3.63, 4.471, 17.051], [0.774, 0.196, 16.671], [2.117, 9.61, 16.196], [4.818, 2.924, 16.58], [2.055, 5.558, 14.76], [2.094, 3.107, 18.9], [5.992, 1.286, 16.414], [3.428, 3.277, 13.631], [7.409, 4.317, 15.159], [0.144, 2.743, 17.601], [9.817, 7.704, 18.684], [2.885, 9.894, 14.435]]}, "structure_after_r2SCAN": {"cell_angstrom": [10.5, 10.5, 30.0], "elements": "Si O O O O Si Si O O O Si O Si O O Si Si O Si Si O O O O O O O Si O O Si O O O O O O O Si O Si Si O O Si O Si O O O O Si O O O O Si O O O Si O O Si O O Si O O Si Si Si O O O O Hf O O Hf Hf O O O O O Hf O O O O O Hf O O O Hf O O O O O O Hf O O Hf Hf Hf O O O O O Hf O O Hf Hf Hf O O Hf O O Hf O O O O Hf Hf O O Hf O Hf O Hf Hf O Hf Hf O O O O O Nb O O O O O O Nb Nb O O Nb Nb O O O Sr Nb Sr O O", "tags": "1111101001001000110101010100110100111100100110101001001000011110010110111121112112111211121211222122111121221212211111122222212121221122221222221111111111111111111111111", "positions_angstrom": [[8.411, 0.061, 12.122], [3.298, 2.224, 15.844], [4.575, 9.291, 12.524], [3.164, 5.916, 12.5], [7.895, 1.074, 13.242], [1.683, 9.349, 6.076], [9.15, 6.668, 9.904], [3.358, 4.165, 8.672], [4.925, 0.256, 5.834], [5.489, 4.797, 11.478], [9.61, 0.079, 6.261], [5.833, 0.377, 8.301], [0.701, 3.926, 11.131], [0.012, 7.313, 8.953], [5.95, 8.423, 5.504], [5.747, 9.278, 8.57], [8.547, 2.413, 10.16], [8.441, 5.674, 18.615], [7.364, 8.308, 6.348], [7.169, 4.641, 11.638], [2.105, 6.207, 7.92], [0.682, 7.326, 12.957], [8.967, 1.576, 6.082], [9.726, 9.704, 12.609], [4.511, 8.769, 7.625], [9.412, 7.81, 11.001], [7.072, 8.589, 7.932], [4.584, 9.181, 6.031], [8.77, 0.935, 10.791], [2.962, 0.794, 12.294], [1.116, 0.447, 8.381], [0.764, 4.722, 12.556], [8.209, 4.13, 6.773], [3.106, 8.949, 5.353], [8.476, 7.598, 13.468], [5.624, 7.19, 11.873], [8.297, 5.661, 10.994], [7.194, 9.492, 11.818], [8.014, 2.541, 7.005], [8.266, 6.064, 8.673], [7.854, 7.946, 14.959], [0.682, 6.831, 7.548], [0.907, 7.991, 6.47], [1.418, 0.188, 10.005], [5.779, 8.776, 11.615], [1.533, 2.036, 8.366], [2.312, 1.244, 10.9], [8.243, 2.182, 8.576], [1.398, 4.99, 10.124], [2.145, 10.183, 7.388], [6.48, 2.259, 6.597], [3.858, 10.438, 13.358], [10.131, 0.107, 7.818], [10.202, 5.732, 6.892], [7.436, 4.603, 13.222], [7.892, 6.78, 6.179], [8.597, 5.654, 7.123], [3.987, 2.076, 7.406], [8.492, 9.428, 5.941], [1.562, 2.592, 11.447], [1.612, 5.994, 13.232], [3.775, 6.34, 10.066], [9.861, 3.374, 10.43], [5.31, 1.259, 7.038], [0.48, 10.253, 5.382], [3.515, 1.83, 9.977], [3.064, 2.584, 8.604], [5.404, 8.971, 10.068], [7.343, 3.199, 10.885], [2.675, 5.5, 9.239], [4.492, 6.087, 11.517], [9.735, 8.061, 12.574], [0.023, 8.208, 20.903], [-0.112, 2.722, 20.256], [1.816, 9.464, 22.801], [7.02, 0.292, 20.918], [3.506, 9.623, 19.338], [6.931, 2.864, 20.688], [8.815, 9.464, 22.799], [0.133, 9.624, 19.452], [1.786, 7.029, 20.52], [3.566, 9.138, 24.613], [1.43, 7.809, 16.355], [-0.032, 0.365, 21.011], [8.778, 10.506, 18.98], [1.812, 1.491, 22.599], [8.957, 6.783, 20.488], [0.123, 5.679, 20.862], [3.586, 8.135, 20.815], [5.315, 4.212, 22.799], [7.174, 5.523, 20.889], [8.816, 4.216, 22.802], [5.799, 6.839, 17.251], [9.22, 7.818, 15.83], [3.565, 1.445, 24.553], [0.064, 6.697, 24.564], [3.567, 10.577, 23.083], [6.728, 6.814, 15.282], [7.066, 6.696, 24.559], [1.817, 4.216, 22.798], [5.093, 8.214, 18.816], [5.327, 0.262, 19.017], [1.738, 0.462, 19.169], [7.03, 4.187, 19.146], [0.068, 3.886, 24.612], [7.174, 8.05, 20.428], [5.315, 7.992, 24.189], [0.064, 10.579, 23.084], [5.276, 1.652, 20.517], [7.064, 3.886, 24.614], [3.609, 0.355, 20.964], [0.065, 9.14, 24.612], [8.813, 1.492, 22.602], [3.546, 5.601, 20.934], [3.541, 4.325, 19.289], [5.38, 5.677, 18.976], [7.785, 2.56, 15.255], [8.697, 1.665, 20.386], [5.293, 7.007, 20.539], [8.815, 7.992, 24.19], [8.817, 6.743, 22.605], [3.567, 6.696, 24.561], [5.315, 2.74, 24.189], [5.313, 1.491, 22.603], [0.065, 1.446, 24.556], [1.716, 1.931, 20.5], [7.064, 9.137, 24.614], [2.449, 6.092, 18.68], [5.313, 6.739, 22.606], [8.804, 5.102, 15.896], [8.816, 2.741, 24.188], [1.814, 7.993, 24.193], [1.796, 8.493, 19.063], [5.315, 3.69, 14.894], [0.066, 5.331, 23.09], [5.316, 9.462, 22.797], [3.566, 5.33, 23.088], [7.066, 1.445, 24.56], [6.94, 9.515, 19.093], [7.066, 5.328, 23.087], [1.814, 6.743, 22.608], [1.816, 2.741, 24.185], [7.067, 10.579, 23.086], [3.565, 3.887, 24.613], [6.404, 4.676, 16.926], [5.057, 0.914, 13.877], [8.325, 2.792, 18.606], [4.003, 7.126, 16.417], [9.508, 6.57, 17.246], [3.4, 9.921, 17.262], [7.239, 8.16, 17.53], [3.639, 2.905, 20.76], [0.496, 5.467, 17.149], [5.159, 3.042, 18.631], [7.241, 9.514, 14.975], [2.424, 6.164, 16.762], [6.76, 0.861, 14.843], [3.552, 4.536, 17.021], [0.667, 0.203, 16.609], [2.017, 9.626, 16.171], [4.736, 2.984, 16.593], [1.996, 5.551, 14.723], [1.995, 3.226, 18.878], [5.916, 1.325, 16.419], [3.3, 3.3, 13.688], [7.32, 4.373, 15.154], [0.019, 2.866, 17.613], [9.721, 7.806, 18.64], [2.81, 9.884, 14.409]]}, "run_times": ["melt and quench of 2 cells with the learned potential PET-MAD, 64 runs (169 atoms): 2,205 to 4,944 s each on 4 vCPUs (AMD EPYC, Intel Xeon).", "r²SCAN relaxation, 128 runs (169 atoms): 111 to 1,099 s each on 16 vCPUs (AMD EPYC, Intel Xeon).", "HSE06 single point, 4 runs (169 atoms): 455 to 618 s each on 16 vCPUs (AMD EPYC)."]}